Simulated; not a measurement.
{"formula": "K2BaYF8", "space_group": "I-4m2", "property": "Bader charges", "method": {"name": "r²SCAN, with Bader's analysis of the density", "program": "our DFT code", "known_error": "In our tests on over 100 crystals, our DFT code's and VASP's mean charges of an element differed by 0.01 e in the median, and by about 0.3 e at most, in perchlorates, where our DFT code's match a calculation with all the electrons."}, "notes": ["A Bader charge is not an oxidation state: in a salt it's usually smaller, and in an alloy it also counts how the atoms share the space.", "Our own script averages the atoms' charges, and gives any maximum of the density on a bond between two like atoms of a non-metal or metalloid to those atoms.", "Electrons between the atoms, as in an electride, count as an atom's unless the density has a maximum there.", "The remaining notes are on the crystal's structure and ground state.", "r²SCAN can give a metal moments that are too large, or that the real one lacks, and can choose the wrong order."], "caution": "The crystal's structure or ground state is in some doubt; see the notes after the results.", "values": {"mean_charges_e": {"K": 0.9, "Ba": 1.73, "Y": 2.42, "F": -0.74}, "mean_basin_volumes_Å3": {"K": 18.8, "Ba": 24.2, "Y": 12.0, "F": 16.1}}, "structure": {"cell": {"a": 6.036, "c": 11.531}, "sites": [["K", "2a", 0, 0, 0], ["K", "2c", 0, 0.5, 0.25], ["Ba", "2b", 0, 0, 0.5], ["Y", "2d", 0, 0.5, 0.75], ["F", "16j", 0.2184, 0.2778, 0.6371]], "relaxed_in": "r²SCAN", "starting_structure": "a calculated one from the Alexandria database"}, "ground_state": {"method": "r²SCAN", "program": "our DFT code", "energy_above_hull_meV_per_atom": 76, "magnetic_order": "ferromagnetic", "kind_of_order_is_decided_in_this_method": false}, "notes_on_the_results": {"notes": ["The basins leave out 4% of the cell, where the density is under 0.001 electrons per bohr³.", "The remaining notes are on the crystal's structure and ground state.", "The magnetic order is undecided, since a rougher run with opposed spins, which are slight within the atomic spheres, ended near or below parallel spins and wasn't followed up.", "The ground state's Fermi level lies about 0.2 eV below a gap of about 7.3 eV, with 1 hole between them for every 12 atoms. The crystal's carriers and moments are those of holes in its anions' p bands. A functional without exact exchange spreads such holes too far, and so can a hybrid on the same symmetric structure. A real crystal would probably trap them, on single anions or in bonds between two, and not be a magnetic metal."]}, "run_times": {"this_property": ["Our DFT code, r²SCAN single point with Bader charges (12 atoms, 432 k-points, spin-polarised): 37 s on 16 vCPUs (Intel Xeon)."]}}